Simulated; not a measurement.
{"formula": "BaSrCa2Pt", "space_group": "P4/mmm", "property": "orbital make-up of the electronic states", "method": {"name": "r²SCAN, with Löwdin's projections of the states", "program": "our DFT code", "known_error": "In our tests on 61 crystals, our DFT code and VASP agreed within 0.05 eV on a centre and 1 point on a share nine times in ten, but another choice of orbitals often changes a share by 10 to 60% of itself, and typically moves a centre by 0.1 eV, or by 0.3 for an early metal's d and 0.7 for a metal's p."}, "notes": ["Our DFT code projects the states on free atoms' orbitals, made orthogonal by Löwdin's method, and our own script averages over energy, so counts and shares are approximate.", "A shell's centre is the mean energy of the middle 80% of its filled states, over all its element's atoms, and its marks are the means around their 10% and 90% points. Its count includes its share of the bonds, so a formally empty shell has one too.", "Energies are from the Fermi level, and states are counted down to −12 eV, or −17 for Ba 5p. A shell may have gaps between its marks, so its centre is a mean and needn't be a level. Weight in a distant band can pull a mark far out, and the centre too.", "Densities of states are of both spins, and are converged to about 5%, except beside narrow peaks and in dips. Those at the Fermi level are averaged over about 0.1 eV, so beside a steep edge they take in its tail.", "The rest of the states lies in shells that aren't named, such as most elements' outer s, or in no orbital, as between the atoms. Most metals' empty p shells aren't projected on, so their neighbours' counts and shares take in part of that weight.", "The empty d shells of Ba, Sr and Ca are projected on for the shares, and not for the counts.", "The d shells of Ba, Sr and Ca are wide enough to take in part of the neighbours' states, so their weight at the Fermi level can be too high.", "These states are calculated without spin–orbit coupling, which would split Ba 5p and Pt 5d."], "structure": {"cell": {"a": 5.789, "c": 6.18}, "sites": [["Ba", "1a", 0, 0, 0], ["Sr", "1c", 0.5, 0.5, 0], ["Ca", "2e", 0, 0.5, 0.5], ["Pt", "1b", 0, 0, 0.5]], "relaxed_in": "r²SCAN", "starting_structure": "a calculated one from the Alexandria database"}, "values": {"filled_shells": {"Ba 5p": {"electrons_per_atom": 6.0, "centre_eV": -13.95, "lower_mark_eV": -14.0, "upper_mark_eV": -13.9}, "Pt 5d": {"electrons_per_atom": 9.6, "centre_eV": -3.03, "lower_mark_eV": -3.2, "upper_mark_eV": -2.7}}, "states_at_the_fermi_level_per_eV_per_atom": 0.63, "mean_states_per_eV_per_atom_in_ranges_from_the_fermi_level": {"−1.5 to 0 eV": 0.56, "−0.3 to 0 eV": 0.68, "0 to 0.3 eV": 0.62, "0 to 1.5 eV": 1.19}, "shares_at_the_fermi_level_percent": {"Sr 4d": 27, "Ba 5d": 23, "Ca 3d": 21, "Pt 5d": 2, "the rest": 27}, "states_at_the_fermi_level_per_eV_per_atom_of_its_element": {"Ba 5d": 0.72, "Sr 4d": 0.85, "Ca 3d": 0.33, "Pt 5d": 0.067}}, "ground_state": {"method": "r²SCAN", "program": "our DFT code", "energy_above_hull_meV_per_atom": 67, "magnetic_order": "none"}, "notes_on_the_results": {"notes": ["Within 1.5 eV of the Fermi level the density of states, per eV and atom and averaged over about 0.1 eV, is highest (1.87) at +1.30 eV. Within 1.5 eV of the Fermi level it is lowest (0.17) at −1.30 eV."]}, "run_times": {"this_property": ["Our DFT code, r²SCAN single point with density of states, 2 runs (5 atoms, 6×6×6 k-mesh, 1,584-point k-mesh for the density of states): 21 to 58 s each on 4 vCPUs.", "Of these, the runs added for the analysis of the shells (methods run: r²SCAN) used 84 vCPU-seconds.", "Of these, the runs added for the analysis of the Fermi level (methods run: r²SCAN) used 3.9 vCPU-minutes.", "A calculation may also rest on runs that weren't added for it."]}}